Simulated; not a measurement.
{"formula": "MnGeSe3", "space_group": "P2_1/m", "property": "orbital make-up of the electronic states", "method": {"name": "r²SCAN+rVV10, with Löwdin's projections of the states", "program": "our DFT code", "known_error": "In our tests on 61 crystals, our DFT code and VASP agreed within 0.05 eV on a centre and 1 point on a share nine times in ten, but another choice of orbitals often changes a share by 10 to 60% of itself, and typically moves a centre by 0.1 eV, or by 0.3 for an early metal's d and 0.7 for a metal's p."}, "notes": ["Our DFT code projects the states on free atoms' orbitals, made orthogonal by Löwdin's method, and our own script averages over energy, so counts and shares are approximate.", "A shell's centre is the mean energy of the middle 80% of its filled states, over all its element's atoms, and its marks are the means around their 10% and 90% points. Its count includes its share of the bonds, so a formally empty shell has one too.", "Energies are from the Fermi level, and states are counted down to −12 eV, or −17 for Ge 4s, Ge 4p and Se 4p. A shell may have gaps between its marks, so its centre is a mean and needn't be a level. Weight in a distant band can pull a mark far out, and the centre too.", "Densities of states are of both spins, and are converged to about 5%, except beside narrow peaks and in dips. Those at the Fermi level are averaged over about 0.1 eV, so beside a steep edge they take in its tail.", "The rest of the states lies in shells that aren't named, such as most elements' outer s, or in no orbital, as between the atoms. Most metals' empty p shells aren't projected on, so their neighbours' counts and shares take in part of that weight.", "These states are calculated without spin–orbit coupling, which would split Se 4p.", "The remaining notes are on the crystal's structure and ground state.", "Without a U, r²SCAN+rVV10 can turn an insulating sulfide or selenide with moments into a metal, as r²SCAN did GaV₄S₈ in our tests, though most such metals had no gap in HSE06 either.", "r²SCAN+rVV10 can give a metal moments that are too large, or that the real one lacks, and can choose the wrong order."], "structure": {"cell": {"a": 6.471, "b": 3.654, "c": 9.207, "beta": 89.86}, "sites": [["Mn", "2e", 0.0768, 0.25, 0.3262], ["Ge", "2e", 0.425, 0.25, 0.6979], ["Se", "2e", 0.0823, 0.25, 0.825], ["Se", "2e", 0.3978, 0.25, 0.1648], ["Se", "2e", 0.7719, 0.25, 0.5097]], "relaxed_in": "r²SCAN+rVV10", "starting_structure": "a calculated one from the Alexandria database"}, "values": {"filled_shells": {"Mn 3d": {"electrons_per_atom": 5.3, "centre_eV": -3.52, "lower_mark_eV": -4.8, "upper_mark_eV": -1.7}, "Ge 4s": {"electrons_per_atom": 1.7, "centre_eV": -7.71, "lower_mark_eV": -13.4, "upper_mark_eV": -1.0}, "Ge 4p": {"electrons_per_atom": 2.1, "centre_eV": null, "lower_mark_eV": null, "upper_mark_eV": -1.4}, "Se 4p": {"electrons_per_atom": 4.5, "centre_eV": -3.27, "lower_mark_eV": -6.1, "upper_mark_eV": -1.1}}, "states_at_the_fermi_level_per_eV_per_atom": 0.41, "mean_states_per_eV_per_atom_in_ranges_from_the_fermi_level": {"−1.5 to 0 eV": 0.39, "−0.3 to 0 eV": 0.33, "0 to 0.3 eV": 0.42, "0 to 1.5 eV": 0.38}, "shares_at_the_fermi_level_percent": {"Se 4p": 60, "Mn 3d": 25, "Ge 4s": 6, "Ge 4p": 5, "the rest": 4}, "states_at_the_fermi_level_per_eV_per_atom_of_its_element": {"Mn 3d": 0.52, "Ge 4s": 0.12, "Ge 4p": 0.099, "Se 4p": 0.41}}, "ground_state": {"method": "r²SCAN+rVV10", "program": "our DFT code", "energy_above_hull_meV_per_atom": 63, "magnetic_order": "ferromagnetic"}, "notes_on_the_results": {"notes": ["Part of Ge 4p lies far down, among the s bands, which pull its lower mark down to −13.7 eV, and can pull its centre too, which comes out at −5.27 eV, so neither is given as a value.", "Within 1.5 eV of the Fermi level the density of states, per eV and atom and averaged over about 0.1 eV, is highest (0.70) at +1.35 eV. Within 1.5 eV of the Fermi level it is lowest (0.25) at +0.75 eV."]}, "run_times": {"this_property": ["Our DFT code, r²SCAN+rVV10 single point with density of states (10 atoms, 240 k-points, 1,260-point k-mesh for the density of states, spin-polarised): 1.9 min on 16 vCPUs (AMD EPYC)."]}}